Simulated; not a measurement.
{"formula": "C10H24ClGaN2O2", "space_group": "P-1", "property": "Bader charges", "method": {"name": "r²SCAN+rVV10, with Bader's analysis of the density", "program": "our DFT code", "known_error": "In our tests on over 100 crystals, our DFT code's and VASP's mean charges of an element differed by 0.01 e in the median, and by about 0.3 e at most, in perchlorates, where our DFT code's match a calculation with all the electrons."}, "notes": ["Sites are numbered by element in the order of the structure's list, and are given only where an element's atoms differ by 0.05 e or more.", "A Bader charge is not an oxidation state: in a salt it's usually smaller, and in an alloy it also counts how the atoms share the space.", "Our own script averages the atoms' charges, and gives any maximum of the density on a bond between two like atoms of a non-metal or metalloid to those atoms.", "The remaining notes are on the crystal's structure and ground state.", "In a crystal of molecules, the gap in r²SCAN+rVV10 was typically 35 to 45% narrower than by G₀W₀ in our tests."], "values": {"mean_charges_e": {"N": -1.13, "H": 0.03, "Ga": 1.82, "C": 0.29, "O": -1.21, "Cl": -0.66}, "charges_of_unlike_sites_e": {"H1": 0.01, "H2": 0.04, "H3": 0.01, "H4": 0.03, "H5": 0.1, "H6": 0.01, "H7": 0.02, "H8": 0.04, "H9": 0.1, "H10": 0.0, "H11": -0.01, "H12": 0.07, "H13": 0.02, "H14": 0.03, "H15": -0.01, "H16": 0.0, "H17": 0.03, "H18": 0.04, "H19": 0.03, "H20": 0.0, "H21": 0.07, "H22": 0.01, "H23": 0.01, "H24": 0.02, "C1": 0.59, "C2": 0.29, "C3": 0.59, "C4": -0.02, "C5": -0.02, "C6": 0.27, "C7": 0.27, "C8": 0.31, "C9": 0.29, "C10": 0.3}, "mean_basin_volumes_Å3": {"N": 8.7, "H": 6.8, "Ga": 8.7, "C": 8.3, "O": 14.5, "Cl": 31.9}}, "structure": {"cell": {"a": 7.64, "b": 7.854, "c": 11.77, "alpha": 99.13, "beta": 92.01, "gamma": 103.05}, "sites": [["N", "2i", 0.2151, 0.2237, 0.217], ["N", "2i", 0.2627, 0.1384, 0.7131], ["H", "2i", -0.0144, 0.7867, 0.9931], ["H", "2i", 0.0554, 0.4039, 0.2568], ["H", "2i", 0.1188, 0.5209, 0.9404], ["H", "2i", 0.1275, 0.621, 0.4513], ["H", "2i", 0.1461, 0.2033, 0.564], ["H", "2i", 0.181, 0.9475, 0.4848], ["H", "2i", 0.1998, 0.4531, 0.1455], ["H", "2i", 0.1895, 0.3717, 0.6878], ["H", "2i", 0.2305, 0.0876, 0.0482], ["H", "2i", 0.2416, 0.6297, 0.5868], ["H", "2i", 0.2461, 0.6343, 0.8401], ["H", "2i", 0.2601, 0.3625, 0.3869], ["H", "2i", 0.283, 0.7214, 0.9902], ["H", "2i", 0.3219, 0.3297, 0.8636], ["H", "2i", 0.3606, 0.7198, 0.4743], ["H", "2i", 0.3714, 0.3239, 0.6073], ["H", "2i", 0.3608, 0.9132, 0.713], ["H", "2i", 0.3977, 0.0753, 0.1526], ["H", "2i", 0.3947, 0.2079, 0.3512], ["H", "2i", 0.4116, 0.2762, 0.0977], ["H", "2i", 0.3973, 0.1335, 0.8703], ["H", "2i", 0.4454, 0.4129, 0.2989], ["H", "2i", 0.4581, 0.0457, 0.6112], ["H", "2i", 0.515, 0.2936, 0.7906], ["Ga", "2i", 0.0089, 0.9777, 0.7501], ["C", "2i", 0.0412, 0.7596, 0.9088], ["C", "2i", 0.1118, 0.3456, 0.1801], ["C", "2i", 0.1873, 0.8781, 0.5586], ["C", "2i", 0.1808, 0.6519, 0.921], ["C", "2i", 0.2328, 0.7016, 0.5152], ["C", "2i", 0.2408, 0.2666, 0.6382], ["C", "2i", 0.3195, 0.1617, 0.1228], ["C", "2i", 0.3364, 0.308, 0.3199], ["C", "2i", 0.3323, 0.993, 0.6495], ["C", "2i", 0.3825, 0.2297, 0.8157], ["O", "2i", 0.0187, 0.8481, 0.6059], ["O", "2i", 0.1229, 0.9218, 0.8754], ["Cl", "2i", 0.138, 0.8065, 0.2322]], "relaxed_in": "r²SCAN+rVV10", "starting_structure": "a measured one from the Crystallography Open Database"}, "ground_state": {"method": "r²SCAN+rVV10", "program": "our DFT code", "energy_above_hull_meV_per_atom": 130, "magnetic_order": "none"}, "notes_on_the_results": {"notes": ["The remaining notes are on the crystal's structure and ground state.", "Its volume ends 6% smaller than in the measured structure from which it began. The calculation leaves out thermal and zero-point expansion."]}, "run_times": {"this_property": ["Our DFT code, r²SCAN+rVV10 single point with Bader charges (80 atoms, 64 k-points): 31 s on 16 vCPUs (AMD EPYC)."]}}